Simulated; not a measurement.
{"formula": "Ru5Rh", "space_group": "Cm", "property": "electric field gradients and quadrupole couplings", "method": {"name": "r²SCAN", "program": "dft", "known_error": "In our tests on 74 crystals, 83 quadrupole couplings of various elements lay typically 10% from the measured ones, and within 25% four times in five, though small ones can be far off."}, "notes": ["The gradients are for atoms at rest. Vzz is the tensor's principal value of largest size. A coupling is the size of eQVzz/h, for the isotope's tabulated quadrupole moment Q (Stone, IAEA, INDC(NDS)-0833, 2021). A site's number counts its element's sites in the structure's order."], "caution": "Some of these results are doubtful; see the notes after them.", "structure": {"cell": {"a": 9.743, "b": 2.703, "c": 6.34, "beta": 103.61}, "sites": [["Ru", "2a", 0, 0, 0], ["Ru", "2a", 0.0555, 0, 0.6158], ["Ru", "2a", 0.3323, 0, 0.6688], ["Ru", "2a", 0.6641, 0, 0.3356], ["Ru", "2a", 0.7201, 0, 0.9426], ["Rh", "2a", 0.3873, 0, 0.2787]], "relaxed_in": "r²SCAN", "starting_structure": "a calculated one from the Alexandria database"}, "values": {"sites": {"Ru1": {"Vzz_1e21_V_per_m2": -0.32, "asymmetry": 0.57, "Vzz_axis": "towards a neighbouring Ru", "isotope": "101Ru", "quadrupole_coupling_size_MHz": 3.54, "highest_NQR_line_MHz": 1.01}, "Ru2": {"Vzz_1e21_V_per_m2": 1.83, "asymmetry": 0.73, "Vzz_axis": "at 50° to its shortest bond (to Ru)", "isotope": "101Ru", "quadrupole_coupling_size_MHz": 20.3, "highest_NQR_line_MHz": 5.62}, "Ru3": {"Vzz_1e21_V_per_m2": -0.79, "asymmetry": 0.9, "Vzz_axis": "at 49° to its shortest bond (to Ru)", "isotope": "101Ru", "quadrupole_coupling_size_MHz": 8.83, "highest_NQR_line_MHz": 2.37}, "Ru4": {"Vzz_1e21_V_per_m2": 1.13, "asymmetry": 0.23, "Vzz_axis": "towards a neighbouring Rh", "isotope": "101Ru", "quadrupole_coupling_size_MHz": 12.6, "highest_NQR_line_MHz": 3.74}, "Ru5": {"Vzz_1e21_V_per_m2": -1.24, "asymmetry": 0.12, "Vzz_axis": "at 34° to its shortest bond (to Ru)", "isotope": "101Ru", "quadrupole_coupling_size_MHz": 13.8, "highest_NQR_line_MHz": 4.11}, "Rh": {"Vzz_1e21_V_per_m2": -0.92, "asymmetry": 0.47}}}, "ground_state": {"method": "r²SCAN", "program": "dft", "energy_above_hull_meV_per_atom": 7, "magnetic_order": "none"}, "notes_on_the_results": {"notes": ["At Ru1, a coarser mesh of k-points changes the gradient by 22%.", "At Ru3, a coarser mesh of k-points changes the gradient by 8%.", "At Ru4, a coarser mesh of k-points changes the gradient by 7%.", "By Löwdin's projections, Ru2's d orbitals hold 7.17 electrons, and dxy + dx²−y² − (dxz + dyz)/2 − dz² is +0.02, with z along the axis of Vzz; Ru4's d orbitals hold 7.19 electrons, and dxy + dx²−y² − (dxz + dyz)/2 − dz² is +0.03, with z along the axis of Vzz; Ru5's d orbitals hold 7.18 electrons, and dxy + dx²−y² − (dxz + dyz)/2 − dz² is +0.03, with z along the axis of Vzz. These counts move charge from anions to cations, so they compare only between sites with like neighbours, and to about 0.03 electron. A positive imbalance makes Vzz more positive, but uneven p orbitals, which aren't counted, often outweigh it.", "At Rh, a coarser mesh of k-points may change the gradient by up to a quarter, or by 0.04 × 10²¹ V/m² where it is small.", "Where the asymmetry is near 1, Vzz's sign and axis say little."]}, "run_times": {"this_property": ["r²SCAN single point with electric field gradients, 2 runs (6 atoms): 26 s (2,450 k-points) and 58 s (5,400 k-points) on 16 vCPUs (AMD EPYC).", "r²SCAN single point (6 atoms, 1,152 k-points): 58 s on 4 vCPUs (AMD EPYC).", "Together these used 26 vCPU-minutes."]}}